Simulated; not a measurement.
{"material": "amorphous SiO₂/largely crystalline HfO₂ with an oxide layer of 75% Ho and 25% Ti", "family": "dipole layers between amorphous silica and largely crystalline hafnia", "design": {"dopant": "Ti", "codopant": "Ho", "share": 75}, "added_cations_1e14_per_cm2": {"Ho": 5.44, "Ti": 1.81}, "method": "Learned potentials made this structure. NEP89 quenched the two films, and PET-MAD relaxed them, and then, with every mass set to 25 u, melted the middle of the stack at 5000 K, held it at 3200 K for 4.5 ps, cooled it to 1400 K in 9 ps and then to 100 K, and relaxed it. r²SCAN in our DFT code at 500 eV (PAW, Γ point, dipole correction) then relaxed it for up to 12 steps, towards 0.12 eV/Å. Atoms tagged 0 stayed where the potentials put them, and those tagged 2 moved as one body. The undoped stacks' and crystalline oxides' values were calculated beforehand in our DFT code, with the same PAW files. A threshold shift is the vacuum step of a blank, which is the same stack with a layer of HfO₂, less this stack's. The learned potential is poor for open 4f shells, so it melted Y in place of Ho, and only the DFT relaxation tells the two apart. There Ho is trivalent, with its 4f electrons held in the core, so their levels are left out of the gap.", "check_against_measurements": "This method missed its check: for six elements, differences between mean shifts were 0.32 V off, where 0.25 was allowed and predicting no change gives 0.44. That supports a large change's direction, and not its size. The other quantities are unchecked. No measured shift was compared for Ho. Measured with Ti alone, in other stacks: about +0.25 V for 1 nm of its oxide (Maeng et al., Applied Physics Letters 96, 082905, 2010).", "limits": "There is no silicon channel, gate metal or fixed charge, and the layer was put at the interface by hand. The potentials have no explicit long-range electrostatics. PET-MAD's energies favour large dipoles more than r²SCAN's do, so it probably exaggerates differences between layers. The slab's free faces can set its gap. The melt's height is fixed by an assumed volume for each oxide, which the added thickness mostly repeats.", "note": "This is one small glass. Its step scatters from glass to glass by 0.6 to 1.2 V, depending on the layer, so only the mean of many is a prediction. A state's shares are as our DFT code divides it among the atoms, and another division would give other shares.", "caution": "Some of these results are doubtful; see the notes after them.", "zero_of_the_shifts": "The blank only adds HfO₂ to HfO₂, which should shift nothing, yet its vacuum step lies 0.26 ± 0.05 V from that of the stack with no layer, for an unknown cause. So the zero of these shifts is unsure by about that much, and those from the blank were mostly more negative than the measured ones. This layer's mean shift is negative from the blank and positive from the stack with no layer, so the calculation doesn't show which way it moves a threshold.", "threshold_shift_of_all_cells_V": {"mean": -0.199, "standard_error": 0.074, "cells": 127, "mean_from_the_stack_with_no_layer": 0.061}, "r2SCAN": {"vacuum_step_hafnia_less_silica_eV": -1.443, "slab_gap_eV": 3.434, "highest_filled_state_shares": {"Si": 0.03, "O": 0.95, "Hf": 0.0, "Ho": 0.01, "Ti": 0.0}, "lowest_empty_state_shares": {"Si": 0.01, "O": 0.23, "Hf": 0.02, "Ho": 0.01, "Ti": 0.74}, "threshold_shift_V": -0.03, "largest_force_left_eV_per_angstrom": 0.091, "dopants": {"Ho": {"effective_coordination_number": 5.26, "oxygen_bond_angstrom": 2.256, "share_of_its_oxygens_on_Si": 0.42, "share_of_its_oxygens_on_Hf": 0.71}, "Ti": {"effective_coordination_number": 4.23, "oxygen_bond_angstrom": 1.85, "share_of_its_oxygens_on_Si": 0.14, "share_of_its_oxygens_on_Hf": 0.71}}, "Si_O_Si_bridges": 43, "oxygens_on_one_Si": 10, "O_O_bonds": 0}, "structure_from_the_learned_potentials": {"cell_angstrom": [10.5, 10.5, 29.0], "elements": "Si Si O O O O O Si O O Si O O O Si O O O Si O O Si Si O O O O Si O O O O Si O Si O Si O Si O O O O O Si O Si Si Si O O Si Si O O O O O O Si O O O O O Si O Si Si O Si O O O O Hf O Hf Hf Hf O O O O O O Hf Hf Hf O O O Hf Hf Hf O O O O O Hf O O O O Hf Hf O O Hf O Hf O O O Hf Hf O O O Hf Hf O O Hf O Hf Hf O Hf O Hf O O O O O O O O O O O O Ho O O O O Ti O Ti Ho Ho O O O O O Ho Ho O O O Ho", "tags": "000111010100000011001001000110110001111011011111100000000101101100010110222122122112112112122112112122221111222212121212121111222122111111112222111111111111111111111", "positions_angstrom": [[7.484, 8.54, 6.131], [7.099, 0.85, 6.119], [1.597, 6.34, 5.788], [6.375, 1.201, 11.797], [4.879, 3.197, 12.317], [8.34, 9.863, 11.469], [4.735, 9.194, 8.797], [1.467, 7.834, 10.94], [6.748, 2.186, 5.253], [0.195, 0.548, 10.917], [2.865, 2.581, 6.256], [6.34, 3.605, 7.363], [8.898, 7.745, 6.177], [1.711, 3.65, 5.819], [1.023, 4.974, 6.43], [5.766, 0.5, 7.019], [5.347, 5.635, 11.846], [10.304, 5.39, 12.534], [5.43, 6.338, 5.894], [4.28, 2.982, 5.616], [7.917, 4.423, 11.728], [6.027, 9.98, 8.269], [9.657, 0.68, 7.949], [7.48, 6.944, 11.315], [5.428, 6.012, 7.509], [2.886, 7.628, 7.745], [1.308, 4.886, 8.032], [4.143, 4.531, 11.69], [1.547, 6.436, 10.159], [9.919, 5.189, 6.238], [6.704, 0.09, 9.578], [2.951, 4.682, 12.752], [6.574, 5.019, 8.146], [10.076, 2.051, 8.744], [5.82, 3.424, 5.822], [1.761, 2.498, 10.125], [6.791, 10.265, 11.162], [2.503, 4.447, 15.398], [3.275, 5.671, 16.183], [6.456, 7.503, 5.464], [4.26, 1.7, 10.156], [9.849, 5.027, 9.924], [7.07, 8.876, 7.679], [1.98, 7.714, 12.453], [6.867, 5.508, 11.12], [6.448, 4.844, 9.702], [9.526, 4.511, 11.463], [4.851, 1.701, 11.688], [9.695, 9.818, 10.576], [3.097, 2.569, 7.855], [2.08, 8.963, 5.659], [1.762, 10.338, 6.49], [2.645, 7.499, 6.14], [8.332, 1.097, 7.139], [2.472, 10.2, 7.933], [7.482, 9.965, 5.319], [10.321, 6.966, 8.189], [2.598, 8.811, 10.212], [4.007, 6.961, 5.451], [0.501, 5.801, 9.115], [3.845, 0.973, 12.732], [2.395, 1.121, 5.735], [9.402, 9.97, 8.992], [3.697, 4.201, 10.142], [0.201, 0.15, 6.819], [9.241, 6.435, 7.068], [7.943, 5.784, 7.759], [0.231, 2.048, 10.273], [3.154, 8.936, 8.667], [10.483, 8.449, 10.876], [3.202, 2.769, 9.476], [5.884, 4.93, 5.166], [5.649, 4.22, 21.817], [5.651, 7.721, 21.81], [8.176, 0.727, 22.011], [9.759, 7.566, 19.745], [8.174, 7.725, 22.008], [4.392, 0.72, 23.394], [6.164, 0.855, 19.77], [9.642, 4.223, 23.406], [2.922, 7.717, 22.001], [2.702, 6.989, 15.489], [9.253, 7.257, 15.957], [0.402, 0.733, 21.813], [1.632, 5.937, 20.123], [2.714, 8.982, 17.341], [4.394, 4.218, 23.4], [2.449, 7.589, 18.839], [4.187, 8.733, 15.876], [5.682, 2.472, 23.774], [3.549, 2.601, 16.795], [0.398, 4.221, 21.823], [9.642, 7.724, 23.395], [7.999, 8.689, 16.56], [0.379, 4.268, 19.709], [3.243, 2.466, 23.829], [7.08, 0.925, 17.895], [9.629, 0.104, 19.424], [0.434, 9.475, 23.757], [4.887, 0.116, 15.906], [1.811, 9.471, 22.29], [0.4, 7.719, 21.812], [2.926, 0.724, 22.004], [3.244, 9.468, 23.815], [6.768, 5.932, 20.03], [0.958, 0.614, 19.7], [7.596, 4.297, 19.159], [1.356, 4.003, 18.008], [8.493, 5.978, 23.828], [9.646, 0.724, 23.398], [5.653, 0.731, 21.815], [1.806, 2.471, 22.303], [9.47, 2.566, 16.343], [5.682, 9.472, 23.762], [8.209, 7.998, 18.644], [7.058, 5.973, 22.3], [5.328, 1.672, 16.92], [8.174, 4.224, 22.02], [9.315, 3.073, 19.077], [3.244, 5.973, 23.826], [6.16, 7.758, 19.309], [7.061, 9.475, 22.298], [1.705, 2.55, 20.162], [4.25, 7.859, 19.489], [9.137, 1.242, 17.766], [6.987, 2.581, 20.2], [4.391, 7.718, 23.39], [1.806, 5.968, 22.302], [8.495, 9.474, 23.826], [0.854, 3.14, 16.248], [0.433, 5.975, 23.774], [7.058, 2.474, 22.305], [4.538, 1.447, 18.906], [7.398, 5.416, 14.775], [6.73, 9.488, 20.188], [5.802, 2.903, 15.336], [0.873, 1.223, 17.74], [4.772, 8.031, 14.084], [9.344, 5.614, 19.689], [1.784, 9.374, 20.119], [8.494, 2.473, 23.834], [5.682, 5.972, 23.766], [0.434, 2.47, 23.777], [2.923, 4.22, 22.017], [1.247, 10.219, 16.088], [0.466, 7.717, 18.33], [1.624, 1.763, 15.033], [9.997, 2.952, 11.372], [4.869, 5.512, 15.838], [6.311, 4.499, 16.075], [5.767, 9.201, 11.814], [8.943, 5.542, 15.762], [3.54, 2.65, 14.373], [3.627, 9.249, 12.735], [7.39, 8.913, 14.777], [7.957, 4.947, 17.224], [3.231, 5.799, 17.808], [2.726, 9.596, 14.694], [5.974, 8.237, 17.27], [1.465, 5.894, 13.766], [3.469, 3.564, 18.695], [9.426, 10.13, 16.568], [0.028, 4.802, 15.29], [5.893, 3.774, 17.925], [6.707, 7.661, 13.235]]}, "structure_after_r2SCAN": {"cell_angstrom": [10.5, 10.5, 29.0], "elements": "Si Si O O O O O Si O O Si O O O Si O O O Si O O Si Si O O O O Si O O O O Si O Si O Si O Si O O O O O Si O Si Si Si O O Si Si O O O O O O Si O O O O O Si O Si Si O Si O O O O Hf O Hf Hf Hf O O O O O O Hf Hf Hf O O O Hf Hf Hf O O O O O Hf O O O O Hf Hf O O Hf O Hf O O O Hf Hf O O O Hf Hf O O Hf O Hf Hf O Hf O Hf O O O O O O O O O O O O Ho O O O O Ti O Ti Ho Ho O O O O O Ho Ho O O O Ho", "tags": "000111010100000011001001000110110001111011011111100000000101101100010110222122122112112112122112112122221111222212121212121111222122111111112222111111111111111111111", "positions_angstrom": [[7.484, 8.54, 6.131], [7.099, 0.85, 6.119], [1.597, 6.34, 5.788], [6.423, 1.229, 11.775], [4.947, 3.253, 12.223], [8.36, 9.887, 11.448], [4.735, 9.194, 8.797], [1.471, 7.837, 10.93], [6.748, 2.186, 5.253], [0.22, 0.55, 10.899], [2.865, 2.581, 6.256], [6.34, 3.605, 7.363], [8.898, 7.745, 6.177], [1.711, 3.65, 5.819], [1.023, 4.974, 6.43], [5.766, 0.5, 7.019], [5.35, 5.691, 11.803], [10.346, 5.411, 12.491], [5.43, 6.338, 5.894], [4.28, 2.982, 5.616], [7.941, 4.459, 11.724], [6.027, 9.98, 8.269], [9.657, 0.68, 7.949], [7.493, 6.977, 11.282], [5.428, 6.012, 7.509], [2.886, 7.628, 7.745], [1.308, 4.886, 8.032], [4.171, 4.568, 11.623], [1.552, 6.438, 10.154], [9.919, 5.189, 6.238], [6.717, 0.112, 9.557], [2.975, 4.661, 12.696], [6.574, 5.019, 8.146], [10.076, 2.051, 8.744], [5.82, 3.424, 5.822], [1.793, 2.493, 10.131], [6.814, 10.286, 11.141], [2.586, 4.608, 15.304], [3.29, 5.871, 16.087], [6.456, 7.503, 5.464], [4.321, 1.741, 10.097], [9.853, 5.021, 9.905], [7.07, 8.876, 7.679], [2.016, 7.737, 12.429], [6.891, 5.536, 11.104], [6.467, 4.843, 9.703], [9.549, 4.518, 11.448], [4.912, 1.748, 11.626], [9.711, 9.824, 10.562], [3.097, 2.569, 7.855], [2.08, 8.963, 5.659], [1.762, 10.338, 6.49], [2.645, 7.499, 6.14], [8.332, 1.097, 7.139], [2.472, 10.2, 7.933], [7.482, 9.965, 5.319], [10.321, 6.966, 8.189], [2.59, 8.823, 10.201], [4.007, 6.961, 5.451], [0.503, 5.803, 9.11], [3.867, 1.051, 12.645], [2.395, 1.121, 5.735], [9.418, 9.96, 8.98], [3.699, 4.238, 10.086], [0.201, 0.15, 6.819], [9.241, 6.435, 7.068], [7.943, 5.784, 7.759], [0.255, 2.053, 10.263], [3.154, 8.936, 8.667], [10.491, 8.454, 10.882], [3.222, 2.786, 9.457], [5.884, 4.93, 5.166], [5.602, 4.448, 21.636], [5.604, 7.948, 21.63], [8.129, 0.954, 21.83], [9.716, 7.786, 19.588], [8.126, 7.952, 21.827], [4.345, 0.948, 23.214], [6.142, 1.078, 19.592], [9.595, 4.45, 23.226], [2.875, 7.945, 21.821], [2.652, 7.152, 15.386], [9.231, 7.351, 15.856], [0.355, 0.961, 21.632], [1.57, 6.176, 19.951], [2.645, 9.191, 17.168], [4.347, 4.446, 23.219], [2.416, 7.8, 18.683], [4.149, 8.939, 15.76], [5.635, 2.7, 23.593], [3.431, 2.747, 16.696], [0.351, 4.448, 21.642], [9.595, 7.951, 23.214], [7.996, 8.836, 16.381], [0.32, 4.492, 19.535], [3.196, 2.694, 23.648], [7.036, 1.192, 17.711], [9.573, 0.362, 19.244], [0.387, 9.703, 23.576], [4.834, 0.336, 15.767], [1.764, 9.699, 22.109], [0.353, 7.947, 21.632], [2.879, 0.951, 21.823], [3.196, 9.696, 23.634], [6.706, 6.154, 19.839], [0.908, 0.841, 19.519], [7.546, 4.513, 18.983], [1.341, 4.22, 17.87], [8.446, 6.206, 23.647], [9.599, 0.952, 23.217], [5.606, 0.958, 21.634], [1.76, 2.698, 22.122], [9.485, 2.783, 16.166], [5.635, 9.699, 23.581], [8.166, 8.201, 18.482], [7.011, 6.2, 22.119], [5.247, 1.9, 16.776], [8.127, 4.451, 21.839], [9.272, 3.299, 18.886], [3.197, 6.201, 23.645], [6.115, 7.989, 19.131], [7.014, 9.703, 22.118], [1.669, 2.769, 19.984], [4.206, 8.227, 19.281], [9.093, 1.454, 17.558], [6.954, 2.806, 20.03], [4.344, 7.945, 23.209], [1.759, 6.195, 22.121], [8.448, 9.702, 23.645], [0.9, 3.284, 16.132], [0.386, 6.203, 23.593], [7.011, 2.702, 22.124], [4.503, 1.674, 18.774], [7.376, 5.586, 14.599], [6.705, 9.712, 20.009], [5.663, 3.143, 15.186], [0.848, 1.418, 17.546], [4.74, 8.169, 14.003], [9.294, 5.839, 19.512], [1.728, 9.609, 19.954], [8.448, 2.701, 23.653], [5.635, 6.2, 23.586], [0.387, 2.698, 23.596], [2.876, 4.447, 21.836], [1.207, 10.395, 15.908], [0.428, 7.993, 18.188], [1.613, 1.91, 14.867], [10.024, 2.959, 11.363], [4.897, 5.83, 15.753], [6.268, 4.709, 15.923], [5.763, 9.235, 11.759], [8.948, 5.648, 15.582], [3.504, 2.762, 14.211], [3.613, 9.341, 12.641], [7.439, 8.99, 14.58], [7.914, 5.109, 17.042], [3.235, 5.986, 17.712], [2.707, 9.763, 14.54], [5.958, 8.467, 17.09], [1.515, 5.946, 13.694], [3.406, 3.744, 18.573], [9.385, 10.316, 16.392], [0.093, 4.979, 15.202], [5.825, 3.988, 17.753], [6.643, 7.672, 13.18]]}, "notes_on_the_results": {"known_limit": "Where our DFT code holds a lanthanide's 4f shell in the core, it uses pslibrary's PAW files with an added f projector. That projector was set by agreement with VASP, so a repeat in VASP isn't wholly independent. "}, "run_times": ["melt and quench of 2 cells with the learned potential PET-MAD, 64 runs (165 atoms): 2,099 to 6,058 s each on 4 vCPUs (AMD EPYC, Intel Xeon).", "r²SCAN relaxation in our DFT code, 128 runs (165 atoms): 140 to 911 s each on 16 vCPUs (AMD EPYC, Intel Xeon).", "HSE06 single point in our DFT code, 4 runs (165 atoms): 481 to 736 s each on 16 vCPUs (AMD EPYC)."]}